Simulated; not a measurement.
{"formula": "Mg2SeS", "space_group": "R-3m", "property": "point defect", "of": {"defect": "Co on Mg's site"}, "method": {"name": "r²SCAN supercell at one k-point, searched from several starting structures in PBEsol, corrected for its size, and set against HSE06's band edges", "program": "VASP 6.6.1, with our DFT code for the band edges and the permittivity, and pydefect 0.10.1 for the correction", "known_error": "Twenty-nine levels of Ti to Cu, nearly all in tetrahedral semiconductors, were 0.2 eV from measured ones on average, but both in gaps of over 3.5 eV were 0.8 too high; formation energies were 0.5 eV off for Schottky and Frenkel pairs, nearly all in halides, and a like calculation of neutral oxygen vacancies was 0.8 eV off."}, "notes": ["Charges from +3 to −1 were calculated, in a supercell of 48 atoms whose images lie 10.0 Å apart. There, at one mean-value k-point, away from Γ, VASP relaxed 24 defect structures with PBEsol, and then, with r²SCAN, the best at each charge that the defect held. A relaxation stops, often at its first step in the second functional, once it is predicted to gain under 4 meV more in the first or 8 meV in the second, and that gain is counted. One that runs out of steps may have up to 50 meV left. The size correction (after Kumagai and Oba) uses a static permittivity of 15.9 to 16.1 by axis.", "Aligned by the mean electrostatic potential, HSE06's valence-band top lies 0.35 eV below r²SCAN's, and its conduction-band bottom 0.08 eV below r²SCAN's, whose gap is 2.62 eV with the supercell's settings. Unless it is said below, a deep level stays put while those edges move, so its depth changes by that edge's shift.", "Where Co has a partly filled d or f shell, its levels are less sure, since r²SCAN misplaces such a shell.", "The remaining notes are on the crystal's structure and ground state.", "The gap in r²SCAN is typically 20 to 30% too narrow, by our tests."], "caution": "Some of these results are doubtful; see the notes after them.", "values": {"host_band_gap_eV": 2.89, "stable_charges": [1, 0, -1], "transition_levels": [{"charges": "+1/0", "above_valence_band_eV": 0.38, "below_conduction_band_eV": 2.51}, {"charges": "0/-1", "above_valence_band_eV": 1.89, "below_conduction_band_eV": 1.01}], "formation_energy_with_fermi_level_at_valence_band_top_eV": {"+2": 0.61, "+1": 0.24, "0": 0.62, "-1": 2.51}, "formation_energy_with_fermi_level_in_mid_gap_eV": 0.62, "growth_for_these_energies": {"favours_the_defect": "most", "chemical_potentials_from_elements_at_0_K_eV": {"Co": 0.0, "Mg": -2.33}, "in_equilibrium_with": ["the phases into which the crystal would decompose, in its place", "solid MgS from the Materials Project", "solid CoS from our own calculations"]}, "unpaired_electrons": {"+1": 0, "0": 3, "-1": 2}, "capture_of_a_carrier": {"charge_before": -1, "captures": "hole", "zero_phonon_line_eV": 1.89, "relaxation_energy_eV": 0.54, "mean_phonon_energy_meV": 27, "huang_rhys_factor": 20.1, "classical_barrier_to_nonradiative_capture_eV": 0.84, "emission_peak_if_radiative_eV": 1.35, "emission_width_at_300_K_eV": 0.41}}, "structure": {"cell": {"a": 3.775, "c": 18.497}, "sites": [["Mg", "6c", 0, 0, 0.2469], ["Se", "3a", 0, 0, 0], ["S", "3b", 0, 0, 0.5]], "relaxed_in": "r²SCAN", "starting_structure": "a calculated one from the Alexandria database"}, "ground_state": {"method": "r²SCAN", "program": "our DFT code", "energy_above_hull_meV_per_atom": 19, "magnetic_order": "none"}, "notes_on_the_results": {"notes": ["At a charge of +1, it has 3 S at 2.44 Å and 3 Se at 2.48 Å, where Mg had 3 S at 2.64 Å and 3 Se at 2.70 Å. At a charge of 0, with three unpaired electrons and 90% of the atoms' spin on one Co, it has 3 S at 2.60 Å and 3 Se at 2.64 Å, where Mg had 3 S at 2.64 Å and 3 Se at 2.70 Å. At a charge of −1, with two unpaired electrons and 96% of the atoms' spin on one Co, it has 3 S at 2.60 Å and 3 Se at 2.73 Å, where Mg had 3 S at 2.64 Å and 3 Se at 2.70 Å.", "These energies put the crystal 19 meV per atom above its competing phases of other formulas, which is within the functional's error, so it is taken as level with them, which narrows the chemical potentials' range or fixes them.", "At a charge of −1 the defect can capture a hole from the valence-band top, which frees 1.89 eV. The atoms then move, by 1.3 amu^½ Å in mass-weighted distance, and give 0.54 eV to phonons, so the emission peaks at 1.35 eV. Of that relaxation, 0.24 eV is the correction for the cell's size, mostly for the ions' polarisation beyond it. The motion and its forces are only those within the cell. By the forces that set off that motion, the phonons' mean energy is 27 meV, and so the Huang–Rhys factor is 20. That makes the band 0.28 eV wide at half its height in the cold, and 0.41 eV at 300 K. The two states' parabolas cross 0.84 eV up, which is the classical barrier to capture without light. Any error in HSE06's gap passes into these energies. Stiff modes rule the phonons' mean energy, so the Huang–Rhys factor is a lower bound. This isn't the light of a transition within Co's own d or f shells, which wasn't calculated. In our tests in GaN, this method's emission peaks were 0.15 to 0.9 eV too low.", "With the Fermi level at the valence-band top, the formation energy is 1.25 eV at a charge of +3. By these runs that charge is never stable, and in a larger cell the defect may not keep it.", "With the Fermi level less than 0.38 eV below the conduction-band bottom its energy is below zero, so it would form until it had pushed the Fermi level back.", "At a charge of +2, where it isn't stable, the last carriers may be the band's own, which only so small a cell holds near the defect. Only the nearest neighbours are listed, so longer bonds may be left out. HSE06 often makes so wide a gap too narrow, by a few tenths of an eV or, in the widest, by over 2 eV, so levels may lie further from one edge or both than is given, and one just inside the true gap may be missed. The edges' error also passes into the formation energies of charged states, and of those with a shallow or localised carrier."]}, "run_times": {"this_property": ["Our DFT code, r²SCAN single point (4 atoms, 108 k-points): 4 s on 4 vCPUs (Intel Xeon).", "Our DFT code, HSE06 single point (4 atoms, 108 k-points): 10 s on 16 vCPUs (Intel Xeon).", "Our DFT code, r²SCAN single point with band energies (4 atoms, 256 k-points, bands at 4 k-points): 6 s on 4 vCPUs (Intel Xeon).", "Our DFT code, r²SCAN DFPT Γ-point phonons, permittivity and Born charges with their ground state (4 atoms, 108 k-points, further k-points of its own for the field's response): 18 s on 4 vCPUs (AMD EPYC).", "pydefect, finite-size charge corrections, 30 runs: 2 to 3 s each on 4 vCPUs (AMD EPYC), summing to 66 s.", "Its runs, timed or not, include those on the perfect crystal, and any on an element, but not those behind its hull of competing phases."]}}